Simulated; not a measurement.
{"property": "migration barrier of a dopant or an impurity", "host": "SrTiO3", "host_structure": "tetragonal", "guest": "Co", "defect": "interstitial Co", "charge": 2, "unpaired_electrons": 1, "choice_of_charge": "A rough first look in r²SCAN tried the charges +3, +2, +1 and 0, and set aside 0, for which it had no lowest form that held its carriers. This one was taken as the lowest of the rest over part of the gap. It needn't be the stable one at a given Fermi level.", "definition": "The highest point of the lowest path that was found on which the guest can travel without end in at least one direction, counted from the defect's lowest form (a form is a relaxed local minimum), at a fixed charge and spin. As for diffusion in equilibrium, the path needn't pass through that form, though a guest that starts there has to get out of it first. The guest may take a host atom's site while that atom stays beside it (within 3.3 Å for the lowest form, unless the path has a lower one, and about 4.7 Å on the way, or 0.3 Å more in the larger cell). It leaves out the energy to form the defect, and any trapping at others.", "method": "Plane-wave PAW DFT in our DFT code, on the host's r²SCAN lattice, with the supercell fixed and all atoms free. Forms were relaxed from many starts and joined by climbing-image elastic bands, in r²SCAN at 420 eV, in 80 sites with one mean-value k-point. The search then went on from its low forms and hops in 270 sites with one mean-value k-point. In all it took 180 relaxations and 126 bands in r²SCAN. r²SCAN's barrier is from single points on the deciding structures, at 520 eV with 2×2×2 k-points. HSE06's adds to each of those the change from r²SCAN to HSE06 in the 80-site cell, where both relaxed the forms and the bands. HSE06 had no search of its own. The number of unpaired electrons was held, and a path on which it changes could be lower. A charged cell has a uniform background, and no correction, which would nearly cancel in a barrier. There is no zero-point, thermal, spin–orbit or added dispersion term.", "known_errors": "Against measured barriers of interstitials, r²SCAN missed 13 in covalent semiconductors, mostly silicon, by 0.11 eV on average (at worst 0.75 too low); 5 of H, Li and He in TiO₂, SnO₂ and In₂O₃ by 0.42 eV on average (at worst 1.15 too low); and 10 loosely measured ones, most in nitrides, by 0.43 eV on average (at worst 1.15 too low). HSE06 did about as well. None was of a halogen or in HfO₂, ZrO₂ or Al₂O₃, and a measured barrier can include trapping or be along a harder direction. The search can miss a lower form or path. A second one, with other random starts and twice the effort, moved 3 of 97 barriers by over 0.1 eV. VASP, on the same structures, came within 0.02 eV of 18 r²SCAN barriers of closed-shell defects in hosts with a gap, on average, and 0.11 at worst.", "doubts": ["Some of these results are doubtful; see the notes after them."], "migration_barrier_eV": {"r2SCAN": 1.7, "HSE06": 1.88}, "r2SCAN_barrier_is_for_travel": "in all three dimensions, to within about 0.05 eV", "directions": {"about": "These are r²SCAN's as relaxed, and those by extent count from form A. Directions and planes are in the conventional cell, and stand for their equivalents, which together may span more dimensions than one path does. All but the lowest had a lighter search, and so are upper bounds.", "r2SCAN_barriers_by_extent_of_travel_eV": {"within the (1 -1 0) plane": 1.71}}, "path": {"about": "Structures and energies here are r²SCAN's as relaxed, before the final single points, and energies count from form A. A letter stands for all of a form's copies by symmetry, and a hop may be taken either way. Up to five of the lowest forms are listed, with those on the path. Other atoms than those named may lie well off their sites.", "forms": {"A": {"r2SCAN_energy_eV": 0.0, "is": "Co between the sites. Nearest to the guest are 4 O at 1.83 to 1.91 Å."}, "B": {"r2SCAN_energy_eV": 0.06, "is": "Co between the sites. Nearest to the guest are 4 O at 1.83 to 1.91 Å."}, "C": {"r2SCAN_energy_eV": 1.52, "is": "Co between the sites. Nearest to the guest are 5 O at 1.90 to 1.99 Å and 1 Sr at 2.29 Å."}, "D": {"r2SCAN_energy_eV": 1.55, "is": "Co between the sites. Nearest to the guest are 5 O at 1.90 to 1.98 Å and 1 Sr at 2.28 Å."}, "E": {"r2SCAN_energy_eV": 1.55, "is": "Co between the sites. Nearest to the guest are 5 O at 1.90 to 1.99 Å and 1 Sr at 2.29 Å."}}, "hops": [{"hop": 1, "between": ["A", "C"], "largest_moves": "Co by 1.2 Å", "r2SCAN_energies_along_it_eV": [0.0, 0.06, 0.27, 1.65, 1.65, 1.52]}, {"hop": 2, "between": ["D", "C"], "largest_moves": "Sr by 0.4 Å", "r2SCAN_energies_along_it_eV": [1.55, 1.57, 1.59, 1.56, 1.52]}, {"hop": 3, "between": ["B", "D"], "largest_moves": "Co by 1.2 Å", "r2SCAN_energies_along_it_eV": [0.06, 0.08, 0.32, 1.71, 1.69, 1.55], "is_the_highest": true, "its_moments_or_occupations_change_on_the_way": true}], "a_sequence_of_hops_that_repeats": [1, 2, 3, 3, 2, 1], "at_the_highest_saddle": "Nearest to the guest are 3 O at 1.82 to 1.88 Å and 1 O at 2.08 Å."}, "other_spins_with_energies_over_this_lowest_form": [{"unpaired_electrons": 3, "lowest_form_eV": {"r2SCAN": 0.73, "HSE06": 0.46}, "top_of_its_path_eV": {"r2SCAN": 1.56, "HSE06": 1.48}}], "r2SCAN_as_relaxed_by_sites_in_the_supercell_eV": {"80": 1.73, "270": 1.71, "80, for the larger cell's form and saddle": 1.75}, "structures": {"about": "The cells are the host's r²SCAN ones. The atoms are those within 4.5 Å of the guest, in Å from it, as r²SCAN relaxed them. The saddle needn't lie beside the lowest form.", "space_group": "I4/mcm (140)", "conventional_cell_ang": [[5.518, 0.0, 0.0], [0.0, 5.518, 0.0], [0.0, 0.0, 7.827]], "supercell_ang": [[-16.554, 0.0, 0.0], [0.0, 16.554, 0.0], [8.277, -8.277, -11.741]], "lowest_form": ["Co 0.00 0.00 0.00", "O -1.28 1.29 0.18", "O 1.30 -1.28 -0.11", "O 1.34 1.35 0.06", "O -1.35 -1.34 0.00", "Sr 0.03 0.01 2.50", "Sr 0.00 0.05 -2.53", "Ti -2.82 0.01 -0.09", "Ti 0.00 -2.82 -0.07", "Ti 2.85 0.04 -0.07", "Ti 0.02 2.85 -0.08", "O -0.06 2.64 -1.96", "O -2.66 0.12 -1.96", "O 0.07 -2.63 2.00", "O 2.69 -0.08 2.00", "O 2.80 0.11 -1.96", "O -0.06 -2.82 -1.96", "O -2.82 -0.08 2.00", "O 0.07 2.87 2.00", "O 1.41 -4.06 0.04", "O 4.07 -1.40 -0.02", "O -4.06 1.43 0.03", "O -1.41 4.07 -0.02", "Sr -2.73 -2.73 1.94", "O -1.35 -4.12 0.12", "O -4.13 -1.34 -0.11", "Sr -2.72 2.77 1.94", "Sr 2.78 -2.73 1.94", "O 4.13 1.38 0.11", "O 1.37 4.13 -0.11", "O 1.41 -1.40 -3.89", "Sr -2.74 -2.74 -2.03", "Sr 2.77 2.77 1.94", "Sr 2.77 -2.73 -2.03", "O -1.42 1.43 3.90", "Sr -2.75 2.79 -2.03", "O -1.39 -1.38 -3.97", "Sr 2.78 2.79 -2.03", "O 1.39 1.41 3.99", "O -1.38 -1.36 4.02", "O 1.40 1.40 -4.03"], "highest_saddle": ["Co 0.00 0.00 0.00", "O -0.59 0.11 1.72", "O -1.53 -0.95 -0.54", "O 0.65 1.63 -0.69", "O 1.86 -0.03 0.93", "Ti 1.01 1.59 1.53", "Sr 1.33 -1.89 -0.76", "Sr -2.07 1.61 -0.69", "Ti -1.87 -1.43 1.44", "O -0.40 0.05 -2.73", "O -0.37 -2.68 1.29", "Ti 0.95 1.36 -2.58", "O -0.36 2.91 1.52", "O 2.30 0.03 -2.45", "Ti -1.77 -1.38 -2.57", "O -3.33 -0.05 1.34", "Sr 0.93 -1.37 3.28", "O -0.41 -2.73 -2.52", "O 1.22 1.46 3.33", "O 2.44 2.71 1.24", "O 2.43 -2.84 1.28", "Sr 3.67 1.35 -0.62", "O -0.51 2.81 -2.79", "O -3.18 0.09 -2.55", "Sr -1.89 1.44 3.36", "O -1.97 -1.51 3.30", "O 3.82 -1.44 -0.65", "Ti 3.76 -1.43 1.37", "Sr 0.93 4.17 -0.60", "O -3.13 -2.77 1.10", "O -3.14 2.75 1.30", "O 2.29 2.82 -2.48", "O 0.96 -4.27 -0.65"]}, "notes_on_the_results": {"doubts": ["The search reached its limit of time before it had tried every likely hop, so a lower path is likelier than usual.", "If the spin changes on the way, to 3 unpaired electrons, the barrier in r²SCAN could be as low as 1.56 eV. The crossing between the spins wasn't calculated.", "If the spin changes on the way, to 3 unpaired electrons, the barrier in HSE06 could be as low as 1.48 eV. The crossing between the spins wasn't calculated."]}, "warnings_in_any_run_including_those_set_aside": {"cutoff_below_recommended": "The cutoff of 420 eV is below the recommended 500 eV.", "changed_orbitals": "An atom's p, d or f electrons moved to other orbitals or atoms between two SCF runs.", "changed_spin": "The magnetic moment of an atom or the cell changed by 0.5 Bohr magnetons between two SCF runs.", "lost_moment": "An atom or the cell lost its initial magnetic moment.", "neb_electronic_states": "The barrier may be based on energies from two different electronic states.", "neb_end_point": "The first end point is at least 0.737 eV higher than another geometry on the same side of the energy maximum, so the barrier from this end point is underestimated.", "barrier_in_doubt": "The path is highest at an end point, so it has no barrier, to the accuracy of force_tolerance."}, "run_times": ["a first look at one charge, with several r²SCAN relaxations side by side, in our DFT code (81 atoms): 676 s on 16 vCPUs (AMD EPYC).", "a stretch of the search, which is many r²SCAN relaxations and elastic bands, in our DFT code, 8 runs (81 atoms): 775 to 9,382 s each on 16 vCPUs (AMD EPYC).", "r²SCAN single point, in our DFT code, 6 runs (81 atoms): 17 to 36 s each on 16 vCPUs (AMD EPYC, Intel Xeon).", "a stretch of the search, which is many r²SCAN relaxations and elastic bands, in our DFT code, 9 runs (271 atoms): 6,081 to 10,027 s each on 32 vCPUs (AMD EPYC).", "r²SCAN single point, at the higher cutoff and on the finer mesh, in our DFT code, 10 runs (271 atoms): 715 to 1,285 s each on 16 vCPUs (AMD EPYC).", "relaxations in r²SCAN and then in HSE06, in our DFT code, 5 runs (81 atoms): 299 to 442 s each on 16 vCPUs (AMD EPYC).", "elastic bands in r²SCAN and then in HSE06, with their ends' relaxations, in our DFT code, 5 runs (81 atoms): 2,003 to 3,168 s each on 16 vCPUs (AMD EPYC).", "HSE06 single point, in our DFT code, 2 runs (81 atoms): 180 to 185 s each on 16 vCPUs (AMD EPYC).", "r²SCAN single point, at the higher cutoff and on the finer mesh, in our DFT code, 5 runs (271 atoms): 489 to 694 s each on 32 vCPUs (AMD EPYC)."]}